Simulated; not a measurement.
{"material": "amorphous SiO₂/largely crystalline HfO₂ with an oxide layer of Ge, at 10.9×10¹⁴ cations/cm²", "family": "thinner and thicker dipole layers between amorphous silica and largely crystalline hafnia", "design": {"dopant": "Ge", "codopant": null, "share": 50, "cations": 12}, "added_cations_1e14_per_cm2": {"Ge": 10.88}, "method": "Learned potentials made this structure. NEP89 quenched the two films, and PET-MAD relaxed them, and then, with every mass set to 25 u, melted the middle of the stack at 5000 K, held it at 3200 K for 4.5 ps, cooled it to 1400 K in 9 ps and then to 100 K, and relaxed it. r²SCAN at 500 eV (PAW, Γ point, dipole correction) then relaxed it for up to 12 steps, towards 0.12 eV/Å. Atoms tagged 0 stayed where the potentials put them, and those tagged 2 moved as one body. The undoped stacks' and crystalline oxides' values were calculated beforehand in the DFT code, with the same PAW files. A threshold shift is the vacuum step of a blank, which is the same stack with a layer of HfO₂, less this stack's. The blank's layer has as many cations as this one. What HSE06 adds to the blank is taken from a blank with eight. No cell was tested for whether bonds still join the silica to the hafnia.", "check_against_measurements": "At this dose the method failed its check. With La, Al and Y, mean shifts from the blank were 0.37 V off, where predicting no shift gives 0.29, though the three came out in the measured order. From the stack with no layer, which wasn't the check's zero, they were 0.20 V off. The measured values were interpolated or scaled from other doses, and the other elements and quantities are unchecked at this one. No measured shift was compared for Ge.", "limits": "There is no silicon channel, gate metal or fixed charge, and the layer was put at the interface by hand. The potentials have no explicit long-range electrostatics. PET-MAD's energies favour large dipoles more than r²SCAN's do, so it probably exaggerates differences between layers. The slab's free faces can set its gap. The melt's height is fixed by an assumed volume for each oxide, which the added thickness mostly repeats.", "note": "This is one small glass. Its step scatters from glass to glass by 0.6 to 1.2 V, depending on the layer, so only the mean of many is a prediction. A state's shares are as the DFT code divides it among the atoms, and another division would give other shares.", "zero_of_the_shifts": "The blank only adds HfO₂ to HfO₂, which should shift nothing, yet its vacuum step lies 0.41 ± 0.05 V from that of the stack with no layer, for an unknown cause. So the zero of these shifts is unsure by about that much, and those from the blank were mostly more negative than the measured ones. This layer's mean shift is negative from the blank and positive from the stack with no layer, so the calculation doesn't show which way it moves a threshold.", "threshold_shift_of_all_cells_V": {"mean": -0.323, "standard_error": 0.074, "cells": 127, "mean_from_the_stack_with_no_layer": 0.088}, "r2SCAN": {"vacuum_step_hafnia_less_silica_eV": -1.18, "slab_gap_eV": 3.453, "highest_filled_state_shares": {"O": 0.95, "Si": 0.0, "Hf": 0.05, "Ge": 0.0}, "lowest_empty_state_shares": {"O": 0.6, "Si": 0.02, "Hf": 0.04, "Ge": 0.33}, "threshold_shift_V": -0.258, "largest_force_left_eV_per_angstrom": 0.063, "dopants": {"Ge": {"effective_coordination_number": 4.03, "oxygen_bond_angstrom": 1.76, "share_of_its_oxygens_on_Si": 0.15, "share_of_its_oxygens_on_Hf": 0.52}}, "Si_O_Si_bridges": 45, "oxygens_on_one_Si": 6, "O_O_bonds": 0}, "structure_from_the_learned_potentials": {"cell_angstrom": [10.5, 10.5, 31.0], "elements": "O Si Si O O Si Si O O Si O O O O O O Si Si O O O O O Si O O O O O Si O O Si Si Si O O O O O Si O Si O O Si O Si O O O O O O Si Si Si O Si O Si O O O O O Si Si Si O O O O O Hf O O O O O Hf O Hf O Hf O O O O Hf O O O O O Hf O Hf Hf O Hf O O Hf Hf O O O O Hf O O Hf O O Hf Hf O Hf Hf O Hf Hf O O O Hf O O O O Hf O Hf O O Hf Hf O O O O O O Ge O O Ge O O O Ge Ge Ge O Ge Ge O O O O O O Ge O O O O O O O O Ge Ge O O Ge O O Ge", "tags": "100010010110110111110011000011111010011100101100100110011100101100100111222212212121221211222221122221211212112212211212111111212112211222111111111111111111111111111111111111111111", "positions_angstrom": [[0.542, 4.077, 10.731], [0.858, 0.258, 6.87], [0.683, 7.931, 6.523], [0.767, 7.976, 8.153], [4.345, 2.228, 12.542], [5.648, 7.048, 6.777], [1.409, 3.101, 6.936], [4.621, 7.305, 12.76], [6.904, 7.275, 5.725], [2.765, 1.817, 12.418], [0.033, 9.94, 12.303], [8.52, 2.298, 8.398], [2.311, 8.71, 17.407], [6.683, 3.345, 13.059], [2.857, 6.079, 8.242], [2.546, 0.22, 12.605], [1.889, 6.614, 12.54], [5.272, 2.888, 13.703], [9.185, 7.816, 11.414], [1.856, 9.12, 10.545], [10.346, 3.455, 6.677], [1.143, 9.414, 5.989], [1.981, 2.735, 13.502], [9.365, 9.421, 11.313], [4.306, 6.373, 6.121], [8.108, 4.556, 7.176], [7.948, 8.412, 7.809], [8.141, 2.042, 5.925], [8.0, 10.223, 11.705], [7.568, 2.507, 9.796], [8.748, 5.3, 11.599], [2.12, 6.539, 10.937], [5.316, 7.782, 11.399], [8.178, 8.204, 6.189], [6.572, 10.325, 10.939], [1.36, 10.481, 8.393], [1.685, 6.778, 5.995], [2.27, 2.121, 10.911], [6.669, 9.211, 9.783], [1.83, 8.164, 12.985], [8.206, 0.493, 6.478], [6.148, 6.028, 7.925], [8.231, 2.788, 12.903], [6.993, 0.261, 7.573], [0.528, 5.773, 12.775], [1.596, 9.517, 12.122], [1.627, 2.932, 8.523], [8.802, 3.104, 7.002], [9.904, 9.602, 9.796], [5.395, 8.51, 7.506], [6.852, 3.969, 9.428], [8.349, 2.511, 11.251], [4.464, 7.087, 10.157], [9.749, 0.4, 6.993], [2.838, 5.842, 6.648], [1.897, 3.427, 10.049], [8.229, 6.634, 10.881], [6.742, 7.04, 11.314], [6.639, 9.308, 8.242], [1.596, 1.596, 6.302], [10.171, 4.653, 11.992], [2.412, 4.269, 6.363], [5.374, 9.458, 11.678], [6.477, 1.278, 10.17], [9.667, 7.594, 5.999], [8.064, 9.692, 5.484], [3.218, 6.064, 9.837], [0.899, 9.18, 9.244], [7.376, 5.182, 8.494], [8.321, 6.203, 9.319], [9.639, 3.589, 13.102], [3.192, 4.441, 10.122], [4.637, 6.509, 23.705], [4.307, 8.258, 25.516], [3.158, 10.009, 25.09], [7.116, 4.759, 25.47], [8.551, 4.619, 21.722], [9.56, 8.262, 25.513], [7.158, 10.012, 23.51], [5.382, 9.563, 15.389], [0.495, 1.259, 23.983], [2.375, 3.333, 16.543], [5.751, 4.758, 23.991], [8.905, 9.611, 20.718], [3.161, 3.008, 25.087], [1.864, 4.764, 25.466], [3.282, 1.289, 21.327], [7.164, 6.503, 23.508], [1.34, 0.835, 17.804], [7.074, 10.154, 21.388], [4.634, 3.009, 23.697], [4.633, 10.012, 23.705], [9.886, 6.512, 23.7], [1.862, 1.259, 25.456], [9.559, 4.764, 25.516], [9.972, 0.93, 20.407], [4.589, 1.001, 17.522], [8.414, 6.509, 25.093], [5.75, 1.261, 23.995], [9.557, 1.255, 25.511], [8.413, 3.01, 25.098], [6.608, 10.404, 19.363], [1.909, 3.013, 23.504], [2.039, 2.969, 21.21], [0.985, 2.758, 17.79], [7.165, 3.009, 23.512], [3.195, 6.854, 19.251], [9.885, 3.013, 23.708], [7.11, 3.105, 16.77], [2.302, 4.166, 14.801], [9.879, 10.009, 23.695], [7.118, 8.259, 25.462], [9.846, 4.905, 20.21], [1.909, 10.006, 23.503], [1.914, 6.508, 23.503], [7.139, 3.082, 21.371], [7.112, 6.362, 21.409], [4.304, 1.263, 25.516], [2.279, 9.951, 21.426], [3.161, 6.508, 25.091], [3.311, 4.866, 20.81], [4.294, 1.361, 19.446], [2.088, 6.588, 21.385], [10.417, 4.611, 18.114], [0.84, 4.728, 21.781], [0.601, 8.159, 21.809], [0.5, 4.763, 23.989], [3.184, 8.201, 21.633], [1.866, 8.261, 25.46], [8.429, 1.484, 21.494], [8.721, 6.765, 20.235], [8.413, 10.008, 25.092], [7.115, 1.263, 25.471], [10.122, 8.197, 19.891], [6.402, 8.298, 21.846], [4.306, 4.755, 25.51], [0.499, 8.262, 23.985], [5.747, 8.26, 23.991], [7.846, 4.153, 19.457], [5.933, 1.278, 21.857], [5.96, 4.685, 21.896], [0.318, 2.91, 19.954], [0.842, 1.271, 21.88], [0.709, 6.471, 19.899], [4.57, 0.557, 15.851], [4.309, 6.86, 15.566], [8.94, 9.123, 18.041], [6.58, 3.69, 18.324], [8.261, 1.812, 14.227], [5.062, 8.471, 17.937], [0.264, 9.701, 15.782], [9.608, 8.587, 16.433], [5.351, 8.068, 16.293], [3.513, 8.493, 18.66], [10.299, 7.234, 17.354], [4.768, 6.111, 14.032], [4.423, 5.542, 19.562], [2.9, 5.789, 13.543], [4.54, 4.258, 14.328], [8.68, 5.29, 15.911], [6.889, 7.321, 16.605], [5.316, 1.814, 14.906], [5.781, 6.479, 19.986], [7.898, 0.097, 18.206], [5.071, 4.65, 18.156], [2.788, 2.678, 19.275], [5.919, 2.598, 19.609], [10.001, 2.53, 16.384], [8.849, 7.96, 14.976], [8.998, 1.348, 18.716], [0.851, 9.886, 19.947], [3.589, 9.893, 19.706], [10.233, 5.59, 16.684], [1.735, 10.175, 16.612], [7.736, 0.464, 16.497], [6.597, 6.078, 14.068], [7.73, 6.597, 15.26], [2.875, 0.28, 15.434], [0.924, 5.388, 15.476], [8.384, 2.062, 15.985]]}, "structure_after_r2SCAN": {"cell_angstrom": [10.5, 10.5, 31.0], "elements": "O Si Si O O Si Si O O Si O O O O O O Si Si O O O O O Si O O O O O Si O O Si Si Si O O O O O Si O Si O O Si O Si O O O O O O Si Si Si O Si O Si O O O O O Si Si Si O O O O O Hf O O O O O Hf O Hf O Hf O O O O Hf O O O O O Hf O Hf Hf O Hf O O Hf Hf O O O O Hf O O Hf O O Hf Hf O Hf Hf O Hf Hf O O O Hf O O O O Hf O Hf O O Hf Hf O O O O O O Ge O O Ge O O O Ge Ge Ge O Ge Ge O O O O O O Ge O O O O O O O O Ge Ge O O Ge O O Ge", "tags": "100010010110110111110011000011111010011100101100100110011100101100100111222212212121221211222221122221211212112212211212111111212112211222111111111111111111111111111111111111111111", "positions_angstrom": [[0.652, 3.981, 10.778], [0.858, 0.258, 6.87], [0.683, 7.931, 6.523], [0.767, 7.976, 8.153], [4.477, 1.979, 12.429], [5.648, 7.048, 6.777], [1.409, 3.101, 6.936], [4.756, 7.186, 12.784], [6.904, 7.275, 5.725], [2.884, 1.631, 12.308], [0.101, 9.802, 12.339], [8.52, 2.298, 8.398], [2.486, 8.184, 17.259], [6.813, 3.043, 13.012], [2.857, 6.079, 8.242], [2.635, 0.053, 12.52], [1.98, 6.455, 12.528], [5.401, 2.573, 13.624], [9.25, 7.765, 11.378], [1.863, 9.008, 10.522], [10.346, 3.455, 6.677], [1.143, 9.414, 5.989], [2.112, 2.53, 13.41], [9.411, 9.371, 11.331], [4.306, 6.373, 6.121], [8.108, 4.556, 7.176], [7.948, 8.412, 7.809], [8.141, 2.042, 5.925], [8.041, 10.165, 11.718], [7.583, 2.493, 9.782], [8.843, 5.243, 11.569], [2.145, 6.43, 10.916], [5.383, 7.71, 11.407], [8.178, 8.204, 6.189], [6.605, 10.287, 10.963], [1.36, 10.481, 8.393], [1.685, 6.778, 5.995], [2.399, 2.014, 10.82], [6.678, 9.208, 9.778], [1.954, 8.01, 12.968], [8.206, 0.493, 6.478], [6.148, 6.028, 7.925], [8.375, 2.574, 12.814], [6.993, 0.261, 7.573], [0.589, 5.683, 12.801], [1.652, 9.355, 12.114], [1.627, 2.932, 8.523], [8.802, 3.104, 7.002], [9.924, 9.628, 9.819], [5.395, 8.51, 7.506], [6.852, 3.969, 9.428], [8.484, 2.439, 11.156], [4.498, 7.028, 10.177], [9.749, 0.4, 6.993], [2.838, 5.842, 6.648], [1.981, 3.36, 10.041], [8.303, 6.576, 10.862], [6.813, 6.983, 11.269], [6.639, 9.308, 8.242], [1.596, 1.596, 6.302], [10.244, 4.57, 11.998], [2.412, 4.269, 6.363], [5.434, 9.383, 11.707], [6.51, 1.261, 10.217], [9.667, 7.594, 5.999], [8.064, 9.692, 5.484], [3.259, 6.007, 9.821], [0.899, 9.18, 9.244], [7.376, 5.182, 8.494], [8.369, 6.17, 9.295], [9.698, 3.483, 13.075], [3.277, 4.378, 10.079], [4.883, 5.93, 23.469], [4.553, 7.679, 25.28], [3.405, 9.43, 24.854], [7.362, 4.18, 25.233], [8.809, 4.05, 21.518], [9.806, 7.682, 25.277], [7.405, 9.433, 23.274], [5.658, 9.166, 15.253], [0.741, 0.68, 23.747], [2.588, 2.908, 16.414], [5.998, 4.179, 23.755], [9.133, 9.051, 20.441], [3.408, 2.429, 24.851], [2.11, 4.185, 25.23], [3.507, 0.716, 21.168], [7.411, 5.924, 23.272], [1.466, 0.328, 17.601], [7.333, 9.582, 21.16], [4.881, 2.43, 23.46], [4.879, 9.432, 23.469], [10.132, 5.933, 23.464], [2.108, 0.68, 25.22], [9.806, 4.185, 25.28], [10.2, 0.364, 20.163], [4.822, 0.527, 17.385], [8.661, 5.93, 24.857], [5.996, 0.682, 23.758], [9.804, 0.676, 25.275], [8.659, 2.431, 24.862], [6.812, 9.93, 19.147], [2.155, 2.434, 23.267], [2.279, 2.394, 20.99], [1.195, 2.257, 17.612], [7.411, 2.43, 23.275], [3.422, 6.295, 19.01], [10.131, 2.434, 23.471], [7.348, 2.675, 16.557], [2.541, 3.867, 14.75], [10.125, 9.43, 23.459], [7.364, 7.68, 25.225], [10.089, 4.367, 20.013], [2.155, 9.427, 23.266], [2.16, 5.929, 23.267], [7.404, 2.526, 21.14], [7.347, 5.799, 21.168], [4.55, 0.684, 25.279], [2.485, 9.372, 21.201], [3.408, 5.929, 24.855], [3.547, 4.311, 20.581], [4.603, 0.788, 19.346], [2.32, 6.027, 21.159], [10.594, 4.097, 17.915], [1.091, 4.167, 21.56], [0.85, 7.609, 21.565], [0.746, 4.184, 23.752], [3.425, 7.632, 21.391], [2.112, 7.682, 25.224], [8.669, 0.893, 21.286], [8.972, 6.223, 20.037], [8.659, 9.429, 24.856], [7.362, 0.684, 25.234], [10.352, 7.636, 19.592], [6.658, 7.724, 21.611], [4.552, 4.176, 25.274], [0.745, 7.683, 23.749], [5.994, 7.681, 23.755], [8.076, 3.678, 19.254], [6.151, 0.702, 21.578], [6.21, 4.106, 21.658], [0.562, 2.366, 19.728], [1.055, 0.696, 21.634], [0.949, 5.921, 19.664], [4.778, 0.126, 15.714], [4.493, 6.473, 15.477], [9.126, 8.706, 17.805], [6.811, 3.212, 18.12], [8.482, 1.485, 14.026], [5.287, 8.025, 17.793], [0.509, 9.156, 15.577], [9.792, 8.121, 16.233], [5.59, 7.666, 16.147], [3.722, 7.949, 18.474], [10.387, 6.761, 17.239], [4.897, 5.831, 13.887], [4.646, 4.991, 19.333], [3.044, 5.537, 13.398], [4.685, 3.96, 14.227], [8.862, 4.838, 15.694], [7.116, 6.88, 16.438], [5.423, 1.45, 14.776], [6.008, 5.925, 19.755], [8.083, -0.33, 17.972], [5.294, 4.132, 17.915], [3.059, 2.082, 19.106], [6.184, 2.102, 19.389], [10.246, 2.085, 16.161], [9.047, 7.497, 14.773], [9.172, 0.911, 18.524], [1.07, 9.317, 19.699], [3.794, 9.352, 19.512], [10.386, 5.124, 16.532], [1.945, 9.652, 16.452], [7.961, 0.05, 16.261], [6.726, 5.74, 13.876], [7.908, 6.156, 15.066], [3.097, -0.223, 15.302], [1.152, 5.073, 15.391], [8.621, 1.649, 15.786]]}, "run_times": ["melt and quench of 2 cells with the learned potential PET-MAD, 64 runs (180 atoms): 3,212 to 9,440 s each on 4 vCPUs (AMD EPYC, Intel Xeon).", "r²SCAN relaxation, 128 runs (180 atoms): 86 to 940 s each on 16 vCPUs (AMD EPYC, Intel Xeon).", "HSE06 single point, 4 runs (180 atoms): 495 to 1,134 s each on 16 vCPUs (AMD EPYC)."]}